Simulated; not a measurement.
{"material": "amorphous Si₇₅Zr₁₆P₉ oxide", "family": "silicate glasses and oxynitrides", "design": {"base": "Si", "second": "P", "second_percent": 9, "third": "Zr", "third_percent": 16, "fourth": null, "fourth_percent": 0, "nitrogen": 0}, "nominal_atomic_percent": {"O": 67.16, "P": 2.96, "Si": 24.63, "Zr": 5.25}, "method": "One cell of this glass, which learned potentials quenched from the melt and DFT then relaxed. One cell's values scatter about the glass's. Springs kept the hot anions from pairing. So fast a quench leaves more disorder than a real glass has, and the composition may really crystallise or unmix. VASP then calculated the cells in r²SCAN+rVV10 at one k-point, without spin. A cell counts as relaxed if no force is over 0.15 eV/Å. A learned potential proposes how the ions follow a strain or a field, and directions in which it slides are pinned. That can leave one cell's modulus a fifth too high. The moduli are Voigt's averages, an upper bound. Neighbours are counted within 1.32 times the cation's usual distance to its three nearest anions, and their means are over the cations. The mean bond length averages each kind of bond's median. The formation energy is from the elements' crystals and molecules, whose runs had their own cutoff and k-meshes, with no correction. The electrons' responses are plain r²SCAN's. The spectrum is of independent electrons on a finer mesh, with the empty bands raised by HSE06's shift. Tauc's line is fitted where α is 30,000 to 200,000 per cm, and no gap is given where it ends well below the cells' lowest transitions. The index is at 633 nm, from ε∞ in a finite field, with that spectrum's dispersion.", "check_against_measurements": {"summary": "Against measurements on dense films and bulk glasses of oxides and oxynitrides, this method's mean error, and its root-mean-square error in a change, were: density 1% low and 5% (45 cases); Young's modulus 18% low and 21% (29 cases); index 1% high and 3% (34 cases); dielectric constant κ 3% low and 37% (76 cases); Tauc gap 13% low and 23% (31 cases, and 1 with no value). Over amorphous materials of all sorts, they were 1% high and 2% for 50 bond lengths, and 1% high and 13% for 53 coordination numbers. No formation energy or thermal conductivity was compared.", "properties": {"density": {"bar": "met", "least_change_taken_as_resolved": "12%"}, "Young's modulus": {"bar": "missed, with an error in a change of 21% (23% among films), against a bar of 11% and 64% for predicting no change", "least_change_taken_as_resolved": "26%"}, "refractive index": {"bar": "missed, with an error in a change of 4.1% among films, against a bar of 3.5% and 19% for predicting no change", "least_change_taken_as_resolved": "7%"}, "dielectric constant κ": {"bar": "missed, with an error in a change of 37% (45% among films), against a bar of 15% and 90% for predicting no change", "least_change_taken_as_resolved": "57%"}, "Tauc gap": {"bar": "missed, with an error in a change of 23%, against a bar of 9% and 39% for predicting no change", "least_change_taken_as_resolved": "26%"}, "mean bond length": {"bar": "missed, with an error in a change of 2.7% among films, against a bar of 2% and 22% for predicting no change", "least_change_taken_as_resolved": "4%"}, "mean coordination number": {"bar": "missed, with an error in a change of 13% (15% among films), against a bar of 10% and 69% for predicting no change", "least_change_taken_as_resolved": "17%"}}}, "atoms_in_the_cell": {"O": 68, "P": 4, "Si": 24, "Zr": 5}, "density_g_per_cm3": 2.665, "youngs_modulus_gpa": 64.756, "mean_coordination": 4.152, "mean_bond_length_angstrom": 1.684, "formation_energy_ev_per_atom": -2.975, "static_dielectric_constant": 5.151, "refractive_index": 1.565, "tauc_gap_ev": 6.472, "bulk_modulus_gpa": 39.033, "shear_modulus_gpa": 26.463, "electronic_dielectric_constant": 2.412, "hse06_gap_between_levels_at_gamma_ev": 6.172, "failures": [], "structure_from_the_learned_potential": {"cubic_cell_side_angstrom": 11.352, "positions_angstrom": {"O": [[9.797, 1.636, 3.38], [8.827, 10.064, 0.747], [1.828, 5.771, 0.453], [11.256, 0.869, 5.368], [4.8, 4.222, 6.015], [4.129, 1.124, 10.223], [6.569, 0.038, 11.267], [3.785, 2.372, 0.974], [1.555, 10.191, 4.828], [6.186, 0.151, 5.64], [7.52, 9.976, 4.207], [10.595, 5.932, 10.95], [9.585, 5.479, 4.253], [0.741, 8.452, 8.101], [4.811, 9.56, 8.22], [9.592, 3.43, 10.326], [3.011, 7.766, 8.785], [10.662, 2.297, 0.979], [7.637, 10.0, 9.58], [0.445, 5.295, 6.726], [2.282, 7.766, 3.945], [9.567, 3.093, 5.527], [5.226, 6.423, 9.638], [5.834, 7.097, 0.687], [7.493, 4.832, 5.671], [7.223, 7.607, 8.335], [0.472, 3.417, 8.513], [4.716, 9.183, 11.022], [9.418, 7.513, 2.454], [2.953, 1.965, 3.283], [0.564, 9.568, 1.436], [4.238, 1.67, 6.296], [3.002, 3.34, 7.795], [2.359, 3.355, 5.293], [5.01, 3.563, 10.526], [4.074, 9.724, 4.331], [7.985, 5.485, 10.387], [10.778, 9.859, 6.387], [8.732, 0.584, 5.641], [1.118, 7.862, 10.475], [2.976, 8.689, 6.391], [6.506, 4.626, 1.552], [2.76, 4.694, 3.071], [6.668, 2.583, 6.746], [5.896, 0.628, 8.243], [9.19, 4.94, 1.777], [5.151, 0.717, 2.601], [0.208, 6.152, 2.6], [2.886, 11.227, 1.549], [5.605, 9.132, 1.983], [2.129, 9.969, 9.524], [0.627, 3.121, 3.202], [9.554, 8.663, 8.426], [0.598, 0.607, 2.383], [10.043, 5.186, 8.564], [0.97, 0.255, 11.146], [7.783, 9.805, 6.915], [6.445, 5.037, 7.912], [9.032, 0.863, 10.668], [2.547, 3.03, 10.291], [4.972, 7.132, 7.113], [7.897, 3.522, 3.537], [10.409, 10.123, 3.89], [1.103, 5.658, 9.169], [8.079, 2.658, 1.009], [11.087, 10.729, 8.908], [3.555, 7.749, 1.428], [1.656, 1.138, 8.716]], "P": [[0.172, 4.932, 8.102], [4.886, 8.279, 0.9], [1.769, 8.482, 9.242], [3.953, 2.524, 10.801]], "Si": [[10.821, 9.474, 7.913], [7.979, 9.008, 8.302], [3.711, 1.184, 2.115], [7.88, 3.954, 1.985], [2.177, 3.331, 3.683], [7.66, 10.744, 5.613], [2.703, 9.029, 4.822], [9.971, 6.008, 2.757], [9.326, 2.278, 0.063], [6.342, 4.158, 6.564], [4.024, 8.36, 7.549], [9.826, 1.584, 5.01], [8.066, 10.921, 10.964], [5.729, 1.248, 6.793], [1.923, 2.734, 8.796], [11.103, 1.967, 2.486], [0.033, 10.61, 5.075], [8.682, 4.247, 4.761], [3.594, 3.165, 6.294], [1.29, 11.006, 1.288], [5.984, 6.552, 8.252], [1.085, 11.28, 9.594], [9.491, 5.029, 10.129], [0.821, 6.199, 10.695]], "Zr": [[10.028, 9.318, 2.153], [2.157, 6.446, 2.401], [5.655, 10.382, 3.483], [5.324, 10.818, 9.778], [6.122, 5.343, 11.068]]}}, "structure_relaxed_by_dft": {"cubic_cell_side_angstrom": 11.342, "positions_angstrom": {"O": [[9.777, 1.63, 3.379], [8.833, 10.071, 0.742], [1.851, 5.736, 0.45], [11.256, 0.878, 5.357], [4.788, 4.225, 6.016], [4.113, 1.124, 10.209], [6.559, 0.039, 11.26], [3.777, 2.358, 0.976], [1.561, 10.191, 4.806], [6.188, 0.148, 5.64], [7.527, 9.965, 4.2], [10.597, 5.945, 10.938], [9.582, 5.47, 4.238], [0.746, 8.43, 8.107], [4.816, 9.559, 8.203], [9.588, 3.449, 10.325], [3.02, 7.757, 8.769], [10.648, 2.287, 0.975], [7.642, 10.0, 9.57], [0.458, 5.284, 6.714], [2.284, 7.756, 3.946], [9.553, 3.095, 5.526], [5.186, 6.396, 9.625], [5.823, 7.103, 0.67], [7.478, 4.843, 5.654], [7.199, 7.605, 8.365], [0.467, 3.42, 8.513], [4.694, 9.173, 10.991], [9.383, 7.507, 2.45], [2.94, 1.963, 3.289], [0.586, 9.533, 1.453], [4.231, 1.669, 6.294], [3.005, 3.333, 7.804], [2.343, 3.353, 5.3], [4.996, 3.546, 10.521], [4.082, 9.716, 4.321], [7.977, 5.504, 10.37], [10.791, 9.861, 6.392], [8.733, 0.576, 5.649], [1.155, 7.846, 10.474], [2.968, 8.693, 6.387], [6.485, 4.621, 1.549], [2.754, 4.691, 3.073], [6.665, 2.585, 6.723], [5.902, 0.643, 8.243], [9.172, 4.93, 1.764], [5.163, 0.736, 2.617], [0.197, 6.161, 2.566], [2.897, 11.207, 1.569], [5.588, 9.143, 1.951], [2.137, 9.955, 9.516], [0.615, 3.117, 3.199], [9.547, 8.635, 8.416], [0.59, 0.592, 2.386], [10.046, 5.196, 8.551], [0.979, 0.243, 11.151], [7.771, 9.782, 6.91], [6.448, 5.03, 7.908], [9.019, 0.877, 10.635], [2.53, 3.025, 10.298], [4.976, 7.129, 7.098], [7.883, 3.516, 3.533], [10.398, 10.12, 3.889], [1.11, 5.655, 9.153], [8.065, 2.648, 1.008], [11.077, 10.699, 8.923], [3.541, 7.755, 1.411], [1.653, 1.132, 8.714]], "P": [[0.179, 4.932, 8.088], [4.869, 8.279, 0.881], [1.785, 8.469, 9.233], [3.935, 2.516, 10.798]], "Si": [[10.816, 9.452, 7.912], [7.973, 8.993, 8.301], [3.711, 1.183, 2.131], [7.861, 3.945, 1.98], [2.161, 3.328, 3.69], [7.66, 10.727, 5.613], [2.704, 9.029, 4.816], [9.951, 6.004, 2.74], [9.314, 2.284, 0.055], [6.334, 4.161, 6.553], [4.025, 8.357, 7.533], [9.818, 1.584, 5.011], [8.063, 10.924, 10.947], [5.725, 1.25, 6.785], [1.914, 2.73, 8.796], [11.086, 1.957, 2.483], [0.04, 10.606, 5.071], [8.671, 4.245, 4.757], [3.581, 3.166, 6.295], [1.301, 10.982, 1.302], [5.97, 6.541, 8.251], [1.089, 11.262, 9.597], [9.487, 5.045, 10.116], [0.843, 6.187, 10.686]], "Zr": [[10.026, 9.309, 2.154], [2.153, 6.444, 2.398], [5.667, 10.373, 3.466], [5.316, 10.815, 9.767], [6.11, 5.338, 11.055]]}}, "run_times": ["melt and quench on the learned potential PET-MAD-S 1.6 (with VASP's single points, to correct its pressure), 6 runs (97 to 101 atoms): 7,347 to 10,312 s each on 4 vCPUs (AMD EPYC).", "r²SCAN+rVV10 relaxation in VASP, 6 runs (97 to 101 atoms): 324 to 830 s each on 16 vCPUs (AMD EPYC, Intel Xeon).", "r²SCAN response to a field in VASP, 4 runs (97 to 101 atoms): 2,594 to 3,240 s each on 16 vCPUs (AMD EPYC).", "r²SCAN response to a field in VASP (again, by damped steps, as the Born charges had missed their sum rule), 3 runs (97 to 101 atoms): 2,060 to 2,912 s each on 16 vCPUs (AMD EPYC, Intel Xeon).", "r²SCAN+rVV10 force constants in VASP, 4 runs (97 to 101 atoms): 548 to 1,444 s each on 16 vCPUs (AMD EPYC, Intel Xeon).", "r²SCAN+rVV10 elastic constants in VASP, 6 runs (97 to 101 atoms): 874 to 1,283 s each on 16 vCPUs (AMD EPYC).", "HSE06 levels in VASP, 4 runs (97 to 101 atoms): 173 to 775 s each on 16 vCPUs (AMD EPYC, Intel Xeon).", "r²SCAN optical spectrum in VASP, 4 runs (97 to 101 atoms): 607 to 890 s each on 16 vCPUs (AMD EPYC)."]}